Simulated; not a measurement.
{"formula": "TiCoPdAl", "space_group": "F-43m", "property": "relaxed structure and formation energy", "method": {"name": "r²SCAN", "program": "dft", "known_error": "On magnetic metals in our tests, it missed measured formation enthalpies by 0.08 eV per atom and volumes by 2% on average. Its competing phases and elements may have used any of our builds. Put on one zero, their energies agreed within 0.13 meV per atom in nine of ten, but about one magnetic run in fifty ended in another state."}, "notes": ["A learned potential took the relaxation's first steps, and DFT finished it. No distortion of lower symmetry was looked for, except any that an order of spins or orbitals brings, so the crystal may be unstable against one.", "The hull is built from a list of measured and predicted phases of these elements, in the same method. Most of those were relaxed by a learned potential and then loosely by DFT, which in a few left the potential's cell as it was.", "In our tests the cohesive energies of 22 transition metals missed by 0.4 eV per atom on average, and a compound carries its elements' errors in proportion.", "The states at the Fermi level are averaged over about 0.1 eV.", "Our list of phases has no other structure of this formula, so none was compared.", "r²SCAN puts the magnetic metals Cr, Fe and Co too low in energy beside many of their compounds, so one that has been made can seem unstable, most of all where that element is among its competing phases. In our tests, the formation energies of CoSb, Co₂P, Zr₂Co, HfCo₂, FeGe, FeSi and Cr₃Si lay about 0.1 to 0.2 eV per atom above measured ones, but those of Pt's alloys with Cr or Fe (CrPt₃, FePt, FePt₃ and Fe₃Pt) lay about as far below.", "r²SCAN can give a metal moments that are too large, or that the real one lacks, and can choose the wrong order."], "caution": "Some of these results are doubtful; see the notes after them.", "structure": {"cell": {"a": 6.056}, "sites": [["Ti", "4a", 0, 0, 0], ["Co", "4c", 0.25, 0.25, 0.25], ["Pd", "4d", 0.75, 0.75, 0.75], ["Al", "4b", 0.5, 0.5, 0.5]], "relaxed_in": "r²SCAN", "before_relaxation": {"source": "a calculated one from the Open Quantum Materials Database", "space_group": "F-43m", "cell": {"a": 6.037}, "sites": [["Ti", "4a", 0, 0, 0], ["Co", "4c", 0.25, 0.25, 0.25], ["Pd", "4d", 0.75, 0.75, 0.75], ["Al", "4b", 0.5, 0.5, 0.5]]}}, "values": {"formation_energy_eV_per_atom": -0.657, "energy_above_hull_meV_per_atom": 32, "cohesive_energy_eV_per_atom": 4.93, "band_gap_eV": 0.0, "states_at_fermi_level_per_eV_per_atom": 0.39, "unenhanced_sommerfeld_coefficient_mJ_per_K2_per_mol_of_atoms": 0.93, "density_g_per_cm3": 7.18, "volume_Å3_per_atom": 13.88, "magnetic_order": "antiferromagnetic", "kind_of_order_is_decided_in_this_method": true, "net_moment_μB_per_formula_unit": 0.0, "dimensions_of_bonding": 3, "is_polar": false, "nearest_neighbours_Å": {"Co–Al": 2.62, "Ti–Co": 2.62, "Ti–Pd": 2.62}, "neighbours": {"Ti": "4 Pd at 2.62 Å, 4 Co at 2.62 Å and 6 Al at 3.03 Å", "Co": "4 Ti at 2.62 Å, 4 Al at 2.62 Å and 6 Pd at 3.03 Å", "Pd": "4 Ti at 2.62 Å, 4 Al at 2.62 Å and 6 Co at 3.03 Å", "Al": "4 Co at 2.62 Å, 4 Pd at 2.62 Å and 6 Ti at 3.03 Å"}, "lowest_mixture_of_other_formulas": [{"formula": "Co2TiAl", "space_group": "Fm-3m", "share_of_atoms": 0.5, "formation_energy_eV_per_atom": -0.604, "structure_is_from": "the Materials Project"}, {"formula": "Pd2TiAl", "space_group": "Fm-3m", "share_of_atoms": 0.5, "formation_energy_eV_per_atom": -0.774, "structure_is_from": "the Materials Project"}], "energy_above_that_mixture_meV_per_atom": 32}, "notes_on_the_results": {"notes": ["The formation energy is relative to ω-Ti (lower in r²SCAN than its usual form), ferromagnetic fcc Co (lower in r²SCAN than its usual form), fcc Pd (ferromagnetic in r²SCAN, unlike the real metal; the moments lower that metal by about 10 meV per Pd atom) and fcc Al.", "In its magnetic order, a distortion strains the crystal by up to 1.7%, which is averaged out in the structure that is given."]}, "run_times": {"relaxation_and_ground_state": ["The learned potential PET-OMat, first guess at the structure, which DFT may not use (4 atoms): 11 s on 4 vCPUs (AMD EPYC).", "r²SCAN single point, 6 runs: from 5 s (4 atoms, 9×9×9 k-mesh, light settings) to 21 s (8 atoms, 512 k-points, spin-polarised, light settings) on 4 vCPUs (AMD EPYC), summing to 69 s.", "r²SCAN single point, 4 runs (spin-polarised): from 11 s (16 atoms, 256 k-points, light settings) to 56 s (16 atoms, 1,024 k-points) on 16 vCPUs (AMD EPYC), summing to 2.1 min.", "r²SCAN relaxation (4 atoms, 9×9×9 k-mesh, spin-polarised, 5 steps): 17 s on 4 vCPUs (AMD EPYC).", "r²SCAN relaxation, 3 runs (spin-polarised): from 13 s (4 atoms, 16×16×16 k-mesh, 4 steps) to 35 s (8 atoms, 2,048 k-points, 4 steps) on 16 vCPUs (AMD EPYC), summing to 77 s.", "r²SCAN single point with band energies (16 atoms, 1,024 k-points, bands at 112 k-points, spin-polarised): 62 s on 16 vCPUs (AMD EPYC).", "Together these used 77 vCPU-minutes."]}}